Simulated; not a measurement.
{"formula": "LiYS2", "space_group": "R-3m", "property": "spin–orbit splittings at the band edges", "method": {"name": "r²SCAN with spin–orbit coupling", "program": "dft", "known_error": "In our tests on 11 semiconductors with no atom heavier than tellurium, r²SCAN's split-off energies were typically 5% under the measured ones (in Carrier and Wei, arXiv:cond-mat/0403409), while its gaps are usually too narrow, and its spin splittings have had only one test against measurement (Sakano et al., arXiv:1205.3005)."}, "notes": ["The bands, and so the gap, were made self-consistent with spin–orbit coupling, with no atom moved.", "The crystal has an inversion, which with time reversal keeps every level twofold, so no band's spins are split.", "Coordinates of k are in the reciprocal axes of the conventional cell.", "The remaining notes are on the crystal's structure and ground state.", "The gap in r²SCAN is typically 20 to 30% too narrow, by our tests."], "values": {"r²SCAN_gap_without_the_coupling_eV": 2.37, "r²SCAN_gap_with_the_coupling_eV": 2.36, "valence_top_at": "near k = (0.03, 0.03, 0)", "conduction_bottom_at": "zone-boundary point k = (0, 0.5, 1)", "valence_spin_splitting_meV": 0, "valence_spin_splitting_coefficient_α_eV_Å": 0, "conduction_spin_splitting_meV": 0, "conduction_spin_splitting_coefficient_α_eV_Å": 0}, "structure": {"cell": {"a": 3.909, "c": 18.524}, "sites": [["Li", "3a", 0, 0, 0], ["Y", "3b", 0, 0, 0.5], ["S", "6c", 0, 0, 0.2499]], "relaxed_in": "r²SCAN", "starting_structure": "a calculated one from the Materials Project"}, "ground_state": {"method": "r²SCAN", "program": "dft", "energy_above_hull_meV_per_atom": 0, "magnetic_order": "none"}, "notes_on_the_results": {"notes": ["Without the coupling, neither edge is a threefold level that lies clear of the other bands, so no split-off energy is given."]}, "run_times": {"this_property": ["r²SCAN+SOC single point with band energies (4 atoms, 108 k-points, with a search for the band edges over many further k-points): 6 s on 4 vCPUs (AMD EPYC)."]}}